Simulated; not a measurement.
{"formula": "C14H11N2O11Tb", "space_group": "P-1", "property": "relaxed structure and formation energy", "method": {"name": "r²SCAN+rVV10", "program": "our DFT code", "known_error": "On molecular and organic crystals with hydrogen in our tests, none with a Hubbard U, it put 14 formation energies 0.1 eV per atom below their measured enthalpies, and made volumes 5% too small, on average. Its competing phases and elements may have used any of our builds. Put on one zero, their energies agreed within 0.13 meV per atom in nine of ten, but about one magnetic run in fifty ended in another state."}, "notes": ["The hull is built from a list of measured and predicted phases of these elements, in the same method. Most of those were relaxed by a learned potential and then loosely by DFT, which in a few left the potential's cell as it was.", "The formation energy leaves out zero-point energy, which matters with so much hydrogen.", "An organic compound can lie far above the hull and still keep, since its bonds change only over high barriers.", "The groups are judged by their atoms' distances, and leave out bonds to metals.", "A label such as N1 counts that element's sites, in the structure's order.", "Our list of phases has no other structure of this formula, so none was compared.", "Tb is calculated as trivalent, with its 4f electrons held in the core, so their moment and levels are left out. Its PAW file is pslibrary's, regenerated with an added f projector that was set by agreement with VASP.", "Holding 4f in the core leaves false steps in formation energy from one lanthanide to the next. In our tests against measurement, and relative to La₂O₃, the sesquioxides in plain r²SCAN are bound too weakly by 0.4 eV for each Pr, 0.25 for Nd and 0.1 for Sm, and too strongly by up to 0.1 for Tb to Er and 0.2 for Tm. Gd's and Lu's, with 4f in the valence, are 0.15 and 0.2 too weak on that scale. The steps are smaller in alloys. The energy above the hull mostly cancels these steps. A frozen 4f shell overstates the lanthanides' contraction. In our r²SCAN tests against measured cells, insulators' volumes were typically 2% too large with Pr or Nd and 1 to 2% too small with Dy to Tm, against 0.5% too large with Y, La or Lu. Tb's filled 4f level can really lie above the anions' bands, and narrow the gap greatly. Tb₂O₃'s measured optical gap is 3.8 eV (quoted by Gillen et al., arXiv:1208.0503), while in our test HSE06 gave 5.1 with Tb's 4f shell frozen.", "The gap in r²SCAN+rVV10 is usually too narrow, unless a real 4f level lies inside it."], "structure": {"cell": {"a": 9.142, "b": 9.069, "c": 9.148, "alpha": 88.06, "beta": 86.53, "gamma": 86.22}, "sites": [["N", "2i", 0.1234, 0.3664, 0.2717], ["N", "2i", 0.1681, 0.6239, 0.1499], ["H", "2i", 0.0231, 0.9398, 0.587], ["H", "2i", 0.1042, 0.0381, 0.8139], ["H", "2i", 0.1545, 0.9896, 0.0785], ["H", "2i", 0.2495, 0.8023, 0.6745], ["H", "2i", 0.3023, 0.1922, 0.9449], ["H", "2i", 0.3289, 0.4882, 0.4652], ["H", "2i", 0.395, 0.1205, 0.0624], ["H", "2i", 0.408, 0.1796, 0.6702], ["H", "2i", 0.3904, 0.8999, 0.4372], ["H", "2i", 0.3962, 0.6361, 0.4042], ["H", "2i", 0.5072, 0.8071, 0.5335], ["Tb", "2i", 0.369, 0.4167, 0.1494], ["C", "2i", 0.0015, 0.449, 0.2412], ["C", "2i", 0.0183, 0.8318, 0.6396], ["C", "2i", 0.026, 0.1325, 0.826], ["C", "2i", 0.0308, 0.6055, 0.2025], ["C", "2i", 0.0692, 0.271, 0.778], ["C", "2i", 0.115, 0.8836, 0.1146], ["C", "2i", 0.115, 0.2304, 0.3304], ["C", "2i", 0.1358, 0.6135, 0.7491], ["C", "2i", 0.1437, 0.7545, 0.6854], ["C", "2i", 0.2094, 0.7577, 0.1067], ["C", "2i", 0.2138, 0.2774, 0.6949], ["C", "2i", 0.259, 0.1504, 0.3658], ["C", "2i", 0.2717, 0.5462, 0.8163], ["C", "2i", 0.3637, 0.7646, 0.0403], ["O", "2i", 0.2325, 0.3627, 0.5905], ["O", "2i", 0.2544, 0.4535, 0.9204], ["O", "2i", 0.2541, 0.0296, 0.434], ["O", "2i", 0.3057, 0.1848, 0.0509], ["O", "2i", 0.3139, 0.1781, 0.7397], ["O", "2i", 0.3577, 0.5434, 0.3765], ["O", "2i", 0.3749, 0.2153, 0.3256], ["O", "2i", 0.3916, 0.5944, 0.7685], ["O", "2i", 0.3986, 0.8792, -0.0249], ["O", "2i", 0.4469, 0.6449, 0.0531], ["O", "2i", 0.4625, 0.8125, 0.4375]], "relaxed_in": "r²SCAN+rVV10", "before_relaxation": {"source": "a measured one from the Crystallography Open Database", "space_group": "P-1", "cell": {"a": 9.236, "b": 9.236, "c": 9.447, "alpha": 87.25, "beta": 86.23, "gamma": 85.45}, "sites": [["N", "2i", 0.1232, 0.3654, 0.2693], ["N", "2i", 0.166, 0.6197, 0.1495], ["H", "2i", 0.0214, 0.9192, 0.5931], ["H", "2i", 0.0939, 0.0582, 0.8125], ["H", "2i", 0.1412, 0.9679, 0.0893], ["H", "2i", 0.2299, 0.7961, 0.6772], ["H", "2i", 0.2966, 0.2007, 0.9583], ["H", "2i", 0.333, 0.4933, 0.4483], ["H", "2i", 0.3543, 0.108, 0.0662], ["H", "2i", 0.3866, 0.1874, 0.6819], ["H", "2i", 0.3989, 0.8824, 0.4397], ["H", "2i", 0.4019, 0.6085, 0.3984], ["H", "2i", 0.4962, 0.7989, 0.5207], ["Tb", "2i", 0.37, 0.4128, 0.1467], ["C", "2i", 0.0003, 0.4464, 0.2382], ["C", "2i", 0.0168, 0.83, 0.6424], ["C", "2i", 0.028, 0.1392, 0.8214], ["C", "2i", 0.0287, 0.6017, 0.2012], ["C", "2i", 0.0704, 0.2759, 0.7765], ["C", "2i", 0.1119, 0.8772, 0.1208], ["C", "2i", 0.1152, 0.2311, 0.3286], ["C", "2i", 0.135, 0.6154, 0.7535], ["C", "2i", 0.1413, 0.7543, 0.689], ["C", "2i", 0.2067, 0.7529, 0.1116], ["C", "2i", 0.2136, 0.2829, 0.6931], ["C", "2i", 0.2596, 0.1511, 0.3634], ["C", "2i", 0.2709, 0.5489, 0.8207], ["C", "2i", 0.3623, 0.762, 0.0523], ["O", "2i", 0.2298, 0.3682, 0.5914], ["O", "2i", 0.2536, 0.4544, 0.9211], ["O", "2i", 0.2552, 0.0329, 0.431], ["O", "2i", 0.3024, 0.1859, 0.0473], ["O", "2i", 0.3135, 0.1848, 0.7359], ["O", "2i", 0.3601, 0.537, 0.371], ["O", "2i", 0.3739, 0.2149, 0.322], ["O", "2i", 0.3888, 0.5981, 0.776], ["O", "2i", 0.3994, 0.8782, 0.0009], ["O", "2i", 0.4443, 0.6416, 0.0554], ["O", "2i", 0.4603, 0.8088, 0.4399]]}}, "values": {"formation_energy_eV_per_atom": -0.822, "energy_above_hull_meV_per_atom": 160, "band_gap_eV": 3.02, "gap_is_direct": false, "least_direct_gap_eV": 3.03, "density_g_per_cm3": 2.38, "volume_Å3_per_atom": 9.68, "magnetic_order_without_4f_moments": "none", "covalent_groups_of_non_metals_per_formula_unit": {"C14H5N2O8": 1, "H2O": 3}, "dimensions_of_bonding": 1, "is_polar": false, "nearest_neighbours_Å": {"H–O": 0.97, "H–C": 1.08, "C–O": 1.22, "N–C": 1.33, "C–C": 1.38, "Tb–O": 2.35}, "neighbours": {"N1 and N2": "2 C at 1.33 to 1.34 Å (121° apart) and 1 Tb at 2.51 to 2.54 Å", "H1, H2, H3 and H4": "1 C at 1.08 Å", "H5, H6, H7 and H10": "1 O at 0.97 to 0.98 Å, facing 1 O at 1.79 to 1.90 Å (O–H···O 140 to 174°)", "H8": "1 O at 1.04 Å, facing 1 O at 1.50 Å (O–H···O 176°)", "H9 and H11": "1 O at 0.99 to 1.00 Å, facing 1 O at 1.66 to 1.73 Å (O–H···O 165 to 173°)", "Tb": "7 O at 2.35 to 2.48 Å and 2 N at 2.51 and 2.54 Å", "C1, C4, C7 and C10": "1 N at 1.33 to 1.34 Å and 2 C at 1.39 to 1.51 Å", "C2, C3, C6 and C9": "1 H at 1.08 Å and 2 C at 1.38 to 1.39 Å (C–C–C 117 to 120°)", "C5 and C8": "3 C at 1.39 to 1.50 Å", "C11, C12, C13 and C14": "2 O at 1.22 to 1.31 Å (124 to 126° apart) and 1 C at 1.49 to 1.51 Å", "O1, O3 and O9": "1 C at 1.22 to 1.24 Å", "O2, O7 and O8": "1 C at 1.25 to 1.27 Å and 1 Tb at 2.35 to 2.40 Å", "O4 and O6": "2 H at 0.97 to 0.98 Å (101 to 109° apart) and 1 Tb at 2.40 to 2.43 Å", "O5": "1 H at 1.04 Å and 1 C at 1.31 Å", "O10": "1 C at 1.29 Å and 2 Tb at 2.36 and 2.48 Å", "O11": "2 H at 0.99 and 1.00 Å (108° apart)"}, "shortest_distances_of_other_pairs_Å": {"Tb–Tb": 3.86}, "lowest_mixture_of_other_formulas": [{"formula": "NH4HCO3", "space_group": "Pccn", "share_of_atoms": 0.513, "formation_energy_eV_per_atom": -0.965, "structure_is_from": "the Materials Project"}, {"formula": "C", "share_of_atoms": 0.269}, {"formula": "Tb2(CO3)3", "space_group": "I2_13", "share_of_atoms": 0.179, "formation_energy_eV_per_atom": -2.482, "structure_is_by_analogy": true}, {"formula": "H2O", "space_group": "R-3", "share_of_atoms": 0.038, "formation_energy_eV_per_atom": -1.067, "structure_is_from": "the Materials Project"}], "energy_above_that_mixture_meV_per_atom": 160}, "measured": ["The calculation began from the structure of COD 4328318 (Inorganic Chemistry, 2012, doi:10.1021/ic202063h)."], "notes_on_the_results": {"notes": ["DFT reaches this structure both by itself and after a learned potential has taken the relaxation's first steps. No distortion of lower symmetry was looked for, except any that an order of spins or orbitals brings, so the crystal may be unstable against one.", "Its volume ends 6% smaller than in the measured structure from which it began. The calculation leaves out thermal and zero-point expansion.", "Through its 2 N and 7 O, Tb shares an edge with 1 Tb. That count leaves out C.", "The strongest bonds, judged by their lengths, form chains and separate H₂O groups, and the shortest contact between those is H–O at 1.50 Å. Between atoms other than H it is O–O at 2.54 Å.", "The formation energy is relative to N₂ molecules, H₂ molecules, hcp Tb (taken without spin, though weak 5d moments would lower that metal by about 20 meV per atom in r²SCAN with 4f frozen), graphite and O₂ molecules.", "No moments survive from a start with parallel spins.", "The band gap is indirect, from the zone-boundary point k = (0.5, 0.5, 0.5) to the zone-boundary point k = (0, 0, 0.5). The least direct gap lies at a point near k = (0.03, 0.16, −0.39). Here k is in the reciprocal axes of the conventional cell."]}, "run_times": {"relaxation_and_ground_state": ["The learned potential PET-OMat, first guess at the structure, which DFT may not use (78 atoms): 55 s on 4 vCPUs (AMD EPYC).", "Our DFT code, r²SCAN+rVV10 single point, 2 runs (78 atoms, spin-polarised): 22 s (16 k-points) and 26 s (18 k-points) on 16 vCPUs (AMD EPYC).", "Our DFT code, r²SCAN+rVV10 relaxation, 5 runs (78 atoms): from 16 s (16 k-points, 2 steps) to 54 s (18 k-points, 12 steps) on 16 vCPUs (AMD EPYC), summing to 2.6 min.", "Our DFT code, r²SCAN+rVV10 single point with band energies, 3 runs (78 atoms, 16 k-points): from 17 s (bands at 15 k-points) to 57 s (bands at 96 k-points) on 16 vCPUs, summing to 1.8 min.", "Together these used 87 vCPU-minutes."]}}